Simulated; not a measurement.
{"formula": "Ir3Si", "space_group": "I4/mcm", "property": "orbital make-up of the electronic states", "method": {"name": "r²SCAN, with Löwdin's projections of the states", "program": "our DFT code", "known_error": "In our tests on 61 crystals, our DFT code and VASP agreed within 0.05 eV on a centre and 1 point on a share nine times in ten, but another choice of orbitals often changes a share by 10 to 60% of itself, and typically moves a centre by 0.1 eV, or by 0.3 for an early metal's d and 0.7 for a metal's p."}, "notes": ["Our DFT code projects the states on free atoms' orbitals, made orthogonal by Löwdin's method, and our own script averages over energy, so counts and shares are approximate.", "A shell's centre is the mean energy of the middle 80% of its filled states, over all its element's atoms, and its marks are the means around their 10% and 90% points. Its count includes its share of the bonds, so a formally empty shell has one too.", "Energies are from the Fermi level, and states are counted down to −12 eV, or −17 for Si 3p. A shell may have gaps between its marks, so its centre is a mean and needn't be a level. Weight in a distant band can pull a mark far out, and the centre too.", "Densities of states are of both spins, and are converged to about 5%, except beside narrow peaks and in dips. Those at the Fermi level are averaged over about 0.1 eV, so beside a steep edge they take in its tail.", "The rest of the states lies in shells that aren't named, such as most elements' outer s, or in no orbital, as between the atoms. Most metals' empty p shells aren't projected on, so their neighbours' counts and shares take in part of that weight.", "These states are calculated without spin–orbit coupling, which would split Ir 5d."], "values": {"filled_shells": {"Ir 5d": {"electrons_per_atom": 7.9, "centre_eV": -3.63, "lower_mark_eV": -6.8, "upper_mark_eV": -0.9}, "Si 3p": {"electrons_per_atom": 2.7, "centre_eV": -5.55, "lower_mark_eV": -8.1, "upper_mark_eV": -2.0}}, "states_at_the_fermi_level_per_eV_per_atom": 0.58, "mean_states_per_eV_per_atom_in_ranges_from_the_fermi_level": {"−1.5 to 0 eV": 0.85, "−0.3 to 0 eV": 0.59, "0 to 0.3 eV": 0.43, "0 to 1.5 eV": 0.49}, "shares_at_the_fermi_level_percent": {"Ir 5d": 91, "Si 3p": 2, "the rest": 7}, "states_at_the_fermi_level_per_eV_per_atom_of_its_element": {"Ir 5d": 0.7, "Si 3p": 0.046}}, "structure": {"cell": {"a": 5.244, "c": 7.978}, "sites": [["Ir", "4a", 0, 0, 0.25], ["Ir", "8h", 0.184, 0.684, 0], ["Si", "4b", 0, 0.5, 0.25]], "relaxed_in": "r²SCAN", "starting_structure": "a calculated one from the Materials Project"}, "ground_state": {"method": "r²SCAN", "program": "our DFT code", "energy_above_hull_meV_per_atom": 29, "magnetic_order": "none"}, "notes_on_the_results": {"notes": ["Within 1.5 eV of the Fermi level the density of states, per eV and atom and averaged over about 0.1 eV, is highest (1.08) at −0.85 eV. Within 1.5 eV of the Fermi level it is lowest (0.31) at +0.60 eV."]}, "run_times": {"this_property": ["Our DFT code, r²SCAN single point with density of states (8 atoms, 9×9×9 k-mesh, 17×17×17 k-mesh for the density of states): 11 s on 16 vCPUs (AMD EPYC)."]}}